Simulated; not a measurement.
{"what": "Modifying a surface, as before an etch: added Cl, on bare Pt(110)", "coverage": "2 Cl atoms in the cell, which is 2.3 per nm², or 1/4 for each (1×1) cell of the unreconstructed face", "series": "The coverage changes, through 1, 2, 4, 6, 8, 12 and 16 in the cell.", "method": "Plane-wave PAW DFT in our DFT code, with a smooth cutoff centred on 570 eV, a shifted 3×4 mesh, a dipole correction, and Gaussian smearing of 0.2 eV, extrapolated to zero. Slabs and gases were relaxed in r²SCAN+rVV10. RPBE and rev-vdW-DF2 are single points on the r²SCAN+rVV10 structures and lattice, and of those only rev-vdW-DF2 has dispersion. The cell keeps the untreated lattice, so a modified layer can be strained. Energies have no zero-point, thermal or spin–orbit terms, and none is a barrier. Each slab's energy had a search for lower electronic states, spin-polarised ones included. Each gas is the lowest of a few shapes, in each functional's own lowest spin, which needn't be the measured ground state.", "starting_surface": "Pt₆₄, over 87.2 Å². The slab was cut from the bulk crystal, with 8 atomic layers. The lowest 3 are held at the bulk's places. It lacks any reconstruction that needs a larger cell or another number of atoms, which the real clean face can have.", "search": "Basin hopping with short anneals, on the learned potentials PET-MAD-XS and PET-MAD-S (1.6), which have no spin, tried 7,446 structures, with the added atoms on the surface, in its bonds and beneath it. The surface's own atoms could move, but none was added or lost. A structure didn't count if a molecule had come off, if two like added atoms had bonded, if one lay among the held atoms, or if it stood over 6 Å above the starting top. DFT calculated 16 of them and relaxed 10, with PET-MAD-S choosing the optimiser's steps. The lowest in this cell needn't be the real surface's form, nor one that it can reach.", "known_errors": "This kind's check against measurements passed for structures, and missed for energies and levels. In r²SCAN+rVV10, 25 bond lengths of adatoms on metals, Si and Ge were off by a mean 1.3% (0.03 Å), and the commonest site was right in all 30 layers, though for I on Ni(100) the lowest structure was a rebuilt one, and not the measured overlayer. It overbound H, O, Cl and I on metals by a mean 12% of the bond to the free atom (0.41 eV in 14 cases, against a mark of 8%), and by 28% in the four with a halogen. On those 14, rev-vdW-DF2 erred by 12% and RPBE by 5%. They take the lowest calculated coverage, which can be below the measured one. In r²SCAN+rVV10, eight changes of a work function, ionisation energy or electron affinity were off by a mean 38% (0.51 eV, against a mark of 25%), and 11 of 12 measured signs were right. The largest error was 87% (2.6 eV), for O on diamond, where the search found a rebuilt layer that the real surface needn't have. Against nine measured enthalpies of reactions among main-group gases, the bare electronic energies were off by a mean 2% (0.16 eV) in r²SCAN+rVV10, 8% in RPBE, 5% in rev-vdW-DF2 and 2% in HSE06. Against four of tungsten's fluorides, which also lack spin–orbit coupling, r²SCAN+rVV10 overbound by a mean 7% (0.9 eV). Removal energies haven't been checked against measurements, and aren't etch rates. They can jump by several eV between coverages, with how well the hole heals. Of about 1,600 whose remaining atoms another calculation also reached, a fifth were over 10% lower with the rest in its lowest known form. RPBE's removal energies can be far below the others'. In one test each on Si, TiN and HfO₂, relaxing the slabs in RPBE at its own volume raised them by 1, 5 and 19% (up to 0.65 eV), which closed under a fifth of that difference. A second search, twice as hard and from another seed, ended over 0.05 eV a cell above or below the first in 3 of 78 plain overlayers, and in 33 of 76 rebuilt layers. Those 33 differed by a median 3% of the mean reaction energy (0.04 eV), and four by over 10%. On the same structures and one k-point, VASP differed from our DFT code by a mean 0.7% in both 173 reaction energies (0.01 eV) and 100 removal energies (0.03 eV).", "doubts": ["Some of these results are doubtful; see the notes after them."], "lowest_structure_in_r²SCAN+rVV10": "The added atoms lie on the surface, and break none of its back bonds.", "reaction_energies_eV (negative is downhill)": [{"reaction": "1/2 Cl₂(g) → Cl(surface)", "mean_from_the_starting_surface": {"r²SCAN+rVV10": -2.19, "RPBE": -1.59, "rev-vdW-DF2": -2.01}, "methods_on_its_sign": "they agree", "mean_from_1_to_2_in_the_cell": {"r²SCAN+rVV10": -2.22, "RPBE": -1.59, "rev-vdW-DF2": -2.03}}, {"reaction": "Cl(g) → Cl(surface)", "mean_from_the_starting_surface": {"r²SCAN+rVV10": -3.5, "RPBE": -2.88, "rev-vdW-DF2": -3.42}, "methods_on_its_sign": "they agree"}, {"reaction": "HCl(g) → Cl(surface) + 1/2 H₂(g)", "mean_from_the_starting_surface": {"r²SCAN+rVV10": -1.23, "RPBE": -0.68, "rev-vdW-DF2": -1.15}, "methods_on_its_sign": "they agree"}], "taking_off_an_atom": {"about": "The energy to take one atom of the surface into the gas, alone or with ligands from within 5 Å. PET-MAD-S ranked up to 12 unlike atoms that have enough within that reach, mostly with only their own and the nearest others, and DFT relaxed what the easiest of those left behind. That had no further search, so each value is an upper bound on its reaction's energy in this cell. A lone atom was taken from a modified site. Bonds and moves are net changes, since a like atom can drop into the hole. Only these products were tried.", "from_this_surface": [{"leaves_as": "Pt(g)", "its_unpaired_electrons_in_r²SCAN+rVV10": 2, "energy_eV": {"r²SCAN+rVV10": 6.16, "RPBE": 4.68, "rev-vdW-DF2": 5.91}, "methods_on_the_sign": "they agree", "bonds_cut": {"Pt–Pt": 7, "Pt–Cl": 1}, "net_bonds_gained_by_the_rest": {"Pt–Cl": 1}, "atoms_tried": 1, "largest_move_of_the_rest_Å": 2.75, "doubts": ["Some of these results are doubtful; see the notes after them."], "notes_on_the_results": {"doubts": ["It's magnetic in r²SCAN+rVV10 (8.3 μB over all atoms) but hardly or not at all in RPBE, so that may be r²SCAN's known excess of magnetism.", "In r²SCAN+rVV10 the program warned of: unconfirmed state.", "In RPBE the program warned of: unconfirmed state.", "In rev-vdW-DF2 the program warned of: unconfirmed state."]}}, {"leaves_as": "PtCl₂(g)", "its_unpaired_electrons_in_r²SCAN+rVV10": 2, "energy_eV": {"r²SCAN+rVV10": 5.38, "RPBE": 3.4, "rev-vdW-DF2": 5.04}, "methods_on_the_sign": "they agree", "bonds_cut": {"Pt–Pt": 7, "Pt–Cl": 3}, "its_ligands": "It had 1 of its 2 ligands, and took 1 from other atoms.", "atoms_tried": 3, "largest_move_of_the_rest_Å": 0.21, "doubts": ["Some of these results are doubtful; see the notes after them."], "notes_on_the_results": {"doubts": ["It's magnetic in r²SCAN+rVV10 (15.1 μB over all atoms) but hardly or not at all in RPBE, so that may be r²SCAN's known excess of magnetism.", "In r²SCAN+rVV10 the program warned of: unconfirmed state.", "In RPBE the program warned of: unconfirmed state.", "In rev-vdW-DF2 the program warned of: unconfirmed state."]}}], "from_the_starting_surface": [{"leaves_as": "Pt(g)", "its_unpaired_electrons_in_r²SCAN+rVV10": 2, "energy_eV": {"r²SCAN+rVV10": 6.12, "RPBE": 4.68, "rev-vdW-DF2": 5.86}, "methods_on_the_sign": "they agree", "bonds_cut": {"Pt–Pt": 7}, "atoms_tried": 3, "largest_move_of_the_rest_Å": 0.16, "doubts": ["Some of these results are doubtful; see the notes after them."], "notes_on_the_results": {"doubts": ["It's magnetic in r²SCAN+rVV10 (15.1 μB over all atoms) but hardly or not at all in RPBE, so that may be r²SCAN's known excess of magnetism.", "In r²SCAN+rVV10 the program warned of: unconfirmed state.", "In RPBE the program warned of: unconfirmed state.", "In rev-vdW-DF2 the program warned of: unconfirmed state."]}}]}, "the_modified_layer": {"about": "All in r²SCAN+rVV10, as means over each group. For the surface's own atoms, two numbers are the values before and after the modification. Bonds are judged by distance. A back bond joins two of the starting surface's atoms, other than H and terminal groups, and counts as broken once it's 25% longer or another atom has gone into it. ICOHP (more negative for a stronger covalent bond, and not a bond energy) and the bond order ICOBI come from our DFT code's own, still provisional projection, and compare only between bonds of the same elements. Bader's charges are left out where their basins are in doubt. Löwdin's depend on the projection, and show only trends.", "added_atoms": [{"atoms": "2 Cl, bonded to 2 Pt", "height_over_those_Å": 1.93, "Bader_charge_e": -0.32, "Löwdin_charge_e": -0.24, "Cl–Pt": {"length_Å": 2.365, "ICOHP_eV": -2.36, "ICOBI": 0.35}}], "lowest_and_highest_added_atom_over_the_starting_top_Å": [1.97, 1.97], "mean_distance_to_the_nearest_like_added_atom_Å": {"Cl": 3.93}, "the_surface's_atoms": [{"atoms": "4 Pt, bonded to 1 Cl of the added atoms", "rise_Å": 0.04, "Bader_charge_e": [-0.03, 0.12], "change_of_Löwdin_charge_e": 0.14, "size_of_the_Hirshfeld_moment_μB": [0.37, 0.07], "back_bonds_an_atom": {"before": 7.0, "kept": 7.0}, "kept_back_bonds": {"to": "Pt", "length_Å": [2.706, 2.73], "ICOHP_eV": [-1.25, -1.15], "ICOBI": [0.221, 0.198]}}], "broken_back_bonds_in_the_cell": 0, "the_cell's_net_and_summed_absolute_moments_μB": {"before": [19.29, 19.3], "after": [12.33, 12.3]}}, "levels_eV": {"work_function_before_and_after": {"r²SCAN+rVV10": [5.34, 5.61], "RPBE": [5.12, 5.33], "rev-vdW-DF2": [5.57, 5.69]}, "its_change": {"r²SCAN+rVV10": 0.27, "RPBE": 0.21, "rev-vdW-DF2": 0.12}}, "other_structures": {"others_that_r²SCAN+rVV10_relaxed_to_within_0.01_to_0.2_eV_a_cell": 3, "some_with_other_sites_or_bonds (which needn't be the next lowest)": [{"r²SCAN+rVV10_energy_above_this_one_eV_a_cell": 0.43, "added_atoms": "2 Cl bonded to 2 Pt. Broken bonds of the surface's own: 5. New ones: 2."}]}, "structure": {"about": "Relaxed in r²SCAN+rVV10, in Cartesian Å, and without its 40 deepest atoms.", "cell": [[11.102, 0.0, 0.0], [0.0, 7.851, 0.0], [0.0, 0.0, 29.0]], "added": ["Cl 9.71 7.84 13.57", "Cl 9.71 3.92 13.57"], "others": ["Pt 8.35 7.85 11.64", "Pt 8.35 3.92 11.64", "Pt 11.08 7.85 11.64", "Pt 11.08 3.92 11.64", "Pt 5.56 7.85 11.60", "Pt 5.56 3.93 11.60", "Pt 2.76 7.85 11.60", "Pt 2.76 3.93 11.60", "Pt 4.16 1.96 10.44", "Pt 4.16 5.89 10.44", "Pt 6.92 5.89 10.41", "Pt 6.92 1.96 10.41", "Pt 1.41 5.89 10.41", "Pt 1.41 1.96 10.41", "Pt 9.71 5.89 10.31", "Pt 9.71 1.96 10.31", "Pt 0.03 3.92 8.97", "Pt 0.03 7.85 8.97", "Pt 8.30 3.92 8.97", "Pt 8.30 7.85 8.97", "Pt 5.54 3.92 8.93", "Pt 5.54 7.85 8.93", "Pt 2.79 3.92 8.93", "Pt 2.79 7.85 8.93"]}, "notes_on_the_results": {"doubts": ["It's magnetic in r²SCAN+rVV10 (12.3 μB over all atoms) but hardly or not at all in RPBE, so that may be r²SCAN's known excess of magnetism.", "In r²SCAN+rVV10 the program warned of: unconfirmed state.", "In RPBE the program warned of: unconfirmed state.", "In rev-vdW-DF2 the program warned of: unconfirmed state.", "Of the starting surface: It's magnetic in r²SCAN+rVV10 (19.3 μB over all atoms) but hardly or not at all in RPBE, so that may be r²SCAN's known excess of magnetism.", "Of the starting surface: In r²SCAN+rVV10 the program warned of: unconfirmed state.", "Of the starting surface: In RPBE the program warned of: unconfirmed state.", "Of the starting surface: In rev-vdW-DF2 the program warned of: unconfirmed state."]}, "run_times": ["r²SCAN+rVV10 relaxation of the starting surface in our DFT code, with other functionals' single points (64 atoms): 4,188 s on 16 vCPUs (AMD EPYC).", "r²SCAN+rVV10 relaxations of a gas in our DFT code, with other functionals' single points, 6 runs (1 to 3 atoms): 29 to 1,195 s each on 8 vCPUs (AMD EPYC).", "relaxations with the treatment undone, on the learned potential PET-MAD-S (1.6): 26 s on 32 vCPUs (AMD EPYC).", "r²SCAN+rVV10 relaxations of the surfaces that products leave behind, in our DFT code, with other functionals' single points, 2 runs (63 to 65 atoms): 1,064 to 3,124 s each on 32 vCPUs (AMD EPYC).", "basin hopping on the learned potentials PET-MAD-XS and PET-MAD-S (1.6), 2 runs (66 atoms): 464 to 902 s each on 16 vCPUs (AMD EPYC, Intel Xeon).", "r²SCAN+rVV10 relaxations of a coverage's candidates in our DFT code, with other functionals' single points (66 atoms): 8,812 s on 32 vCPUs (AMD EPYC)."]}